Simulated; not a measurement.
{"formula": "La4Ge2AsCl", "space_group": "I4/mmm", "property": "relaxed structure and formation energy", "method": {"name": "r²SCAN+rVV10", "program": "dft"}, "notes": ["A learned potential took the relaxation's first steps, and DFT finished it. No distortion of lower symmetry was looked for, except any that an order of spins or orbitals brings, so the crystal may be unstable against one.", "The hull is built from a list of measured and predicted phases of these elements, in the same method. Most of those were relaxed by a learned potential and then loosely by DFT, which in a few left the potential's cell as it was.", "The states at the Fermi level are averaged over about 0.1 eV.", "A label such as La1 counts that element's sites, in the structure's order.", "Our list of phases has no other structure of this formula, so none was compared."], "structure": {"cell": {"a": 6.141, "c": 12.286}, "sites": [["La", "4c", 0, 0.5, 0], ["La", "4e", 0, 0, 0.2444], ["Ge", "4d", 0, 0.5, 0.25], ["As", "2a", 0, 0, 0], ["Cl", "2b", 0, 0, 0.5]], "relaxed_in": "r²SCAN+rVV10", "before_relaxation": {"source": "a calculated one from the Alexandria database", "space_group": "I4/mmm", "cell": {"a": 6.164, "c": 12.323}, "sites": [["La", "4c", 0, 0.5, 0], ["La", "4e", 0, 0, 0.2445], ["Ge", "4d", 0, 0.5, 0.25], ["As", "2a", 0, 0, 0], ["Cl", "2b", 0, 0, 0.5]]}}, "values": {"formation_energy_eV_per_atom": -1.521, "energy_above_hull_meV_per_atom": 10, "cohesive_energy_eV_per_atom": 5.2, "band_gap_eV": 0.0, "states_at_fermi_level_per_eV_per_atom": 0.23, "unenhanced_sommerfeld_coefficient_mJ_per_K2_per_mol_of_atoms": 0.53, "density_g_per_cm3": 5.81, "volume_Å3_per_atom": 28.96, "magnetic_order": "none", "dimensions_of_bonding": 3, "is_polar": false, "nearest_neighbours_Å": {"La–As": 3.0, "La–Cl": 3.07, "La–Ge": 3.07}, "neighbours": {"La1": "2 As at 3.07 Å, 2 Cl at 3.07 Å and 2 Ge at 3.07 Å", "La2": "1 As at 3.00 Å, 4 Ge at 3.07 Å and 1 Cl at 3.14 Å", "Ge": "6 La at 3.07 Å [octahedron]", "As": "6 La (2 at 3.00 and 4 at 3.07 Å) [AsLa₆ octahedron]", "Cl": "6 La (4 at 3.07 and 2 at 3.14 Å) [ClLa₆ octahedron]"}, "lowest_mixture_of_other_formulas": [{"formula": "La3Ge2Cl", "space_group": "Immm", "share_of_atoms": 0.6, "formation_energy_eV_per_atom": -1.427, "structure_is_from": "Alexandria"}, {"formula": "La6As5Cl", "space_group": "C2/m", "share_of_atoms": 0.3, "formation_energy_eV_per_atom": -1.929, "structure_is_from": "Alexandria"}, {"formula": "LaGe", "space_group": "Cmcm", "share_of_atoms": 0.1, "formation_energy_eV_per_atom": -0.961, "structure_is_from": "the Materials Project"}], "energy_above_that_mixture_meV_per_atom": 10}, "notes_on_the_results": {"notes": ["Through its 2 As and 2 Cl, La1 shares edges with 4 La, and corners with 12 La (La–As/Cl–La 90 to 180°). Through its 1 As and 1 Cl, La2 shares corners with 10 La (La–As/Cl–La 90 to 180°). That count leaves out Ge.", "The formation energy is relative to double hcp La, diamond Ge, grey As and Cl₂ molecules.", "No lower state came from starting with parallel spins.", "Its electrons could fill whole bands, but these overlap the next by at least 0.94 eV."], "on_the_method": {"known_error": "On compounds with a large volume per atom in our tests, it missed measured formation enthalpies by 0.06 eV per atom and volumes by 1.7% on average. Its competing phases and elements may have used any of our builds. Put on one zero, their energies agreed within 0.13 meV per atom in nine of ten, but about one magnetic run in fifty ended in another state."}}, "run_times": {"relaxation_and_ground_state": ["The learned potential PET-MAD, first guess at the structure, which DFT may not use (8 atoms): 13 s on 4 vCPUs (AMD EPYC).", "r²SCAN+rVV10 single point, 5 runs (8 atoms): from 12 s (147 k-points, light settings) to 43 s (147 k-points, spin-polarised, light settings) on 4 vCPUs (Intel Xeon), summing to 2.2 min.", "r²SCAN+rVV10 relaxation (8 atoms, 200 k-points, 5 steps): 9 s on 16 vCPUs (Intel Xeon).", "r²SCAN+rVV10 single point with band energies (8 atoms, 200 k-points, bands at 112 k-points): 14 s on 16 vCPUs (Intel Xeon).", "Together these used 16 vCPU-minutes."]}}